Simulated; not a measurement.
{"material": "amorphous SiO₂/largely crystalline HfO₂ with an oxide layer of 75% In and 25% La", "family": "dipole layers between amorphous silica and largely crystalline hafnia", "design": {"dopant": "La", "codopant": "In", "share": 75}, "added_cations_1e14_per_cm2": {"In": 5.44, "La": 1.81}, "method": "Learned potentials made this structure. NEP89 quenched the two films, and PET-MAD relaxed them, and then, with every mass set to 25 u, melted the middle of the stack at 5000 K, held it at 3200 K for 4.5 ps, cooled it to 1400 K in 9 ps and then to 100 K, and relaxed it. r²SCAN at 500 eV (PAW, Γ point, dipole correction) then relaxed it for up to 12 steps, towards 0.12 eV/Å. Atoms tagged 0 stayed where the potentials put them, and those tagged 2 moved as one body. The undoped stacks' and crystalline oxides' values were calculated beforehand in the DFT code, with the same PAW files. A threshold shift is the vacuum step of a blank, which is the same stack with a layer of HfO₂, less this stack's.", "check_against_measurements": "This method missed its check: for six elements, differences between mean shifts were 0.32 V off, where 0.25 was allowed and predicting no change gives 0.44. That supports a large change's direction, and not its size. The other quantities are unchecked. No measured shift was compared for In.", "limits": "There is no silicon channel, gate metal or fixed charge, and the layer was put at the interface by hand. The potentials have no explicit long-range electrostatics. PET-MAD's energies favour large dipoles more than r²SCAN's do, so it probably exaggerates differences between layers. The slab's free faces can set its gap. The melt's height is fixed by an assumed volume for each oxide, which the added thickness mostly repeats.", "note": "This is one small glass. Its step scatters from glass to glass by 0.6 to 1.2 V, depending on the layer, so only the mean of many is a prediction. A state's shares are as the DFT code divides it among the atoms, and another division would give other shares.", "zero_of_the_shifts": "The blank only adds HfO₂ to HfO₂, which should shift nothing, yet its vacuum step lies 0.26 ± 0.05 V from that of the stack with no layer, for an unknown cause. So the zero of these shifts is unsure by about that much, and those from the blank were mostly more negative than the measured ones. This layer's mean shift is negative from the blank and positive from the stack with no layer, so the calculation doesn't show which way it moves a threshold.", "threshold_shift_of_all_cells_V": {"mean": -0.252, "standard_error": 0.069, "cells": 127, "mean_from_the_stack_with_no_layer": 0.016}, "r2SCAN": {"vacuum_step_hafnia_less_silica_eV": -0.267, "slab_gap_eV": 2.747, "highest_filled_state_shares": {"O": 0.95, "Si": 0.0, "Hf": 0.04, "In": 0.0, "La": 0.0}, "lowest_empty_state_shares": {"O": 0.57, "Si": 0.05, "Hf": 0.04, "In": 0.32, "La": 0.02}, "threshold_shift_V": -0.617, "largest_force_left_eV_per_angstrom": 0.161, "dopants": {"In": {"effective_coordination_number": 4.5, "oxygen_bond_angstrom": 2.107, "share_of_its_oxygens_on_Si": 0.3, "share_of_its_oxygens_on_Hf": 0.65}, "La": {"effective_coordination_number": 5.21, "oxygen_bond_angstrom": 2.425, "share_of_its_oxygens_on_Si": 0.3, "share_of_its_oxygens_on_Hf": 0.5}}, "Si_O_Si_bridges": 43, "oxygens_on_one_Si": 10, "O_O_bonds": 0}, "structure_from_the_learned_potentials": {"cell_angstrom": [10.5, 10.5, 29.0], "elements": "O Si O O O O Si O O O Si O O Si O O Si Si Si O O Si O O O Si Si O Si O O O Si O O Si Si O O Si O Si O Si O O O O Si Si O O Si O O Si O O Si O O O O O O O Si O O O Si O O O Hf O O O O O Hf O O Hf O O Hf O O O Hf O O O Hf O O O Hf O Hf O O O O O O O O O O O Hf O O Hf Hf Hf O O Hf O O Hf Hf Hf Hf Hf Hf Hf O O O Hf Hf Hf O O O O O O Hf O O In O In O O In O In In O La La O O O O O In O", "tags": "01001000101100110111010010110011010010011000100000010010000101110110111111221222111211221221211221211122211212222211212222212122211111112111121211111111111111111111", "positions_angstrom": [[7.891, 5.193, 6.416], [8.613, 2.076, 11.359], [6.822, 0.282, 8.146], [1.609, 0.13, 8.097], [1.877, 1.734, 10.337], [0.536, 1.276, 5.975], [8.693, 3.921, 7.081], [8.406, 7.182, 8.118], [4.218, 7.732, 14.75], [0.491, 7.145, 8.01], [8.674, 4.764, 10.144], [7.789, 1.862, 9.973], [2.058, 3.404, 5.467], [9.74, 7.282, 9.056], [9.661, 6.114, 10.235], [6.452, 7.252, 11.903], [4.563, 2.6, 8.355], [3.506, 9.123, 14.856], [2.165, 8.524, 11.218], [7.184, 5.107, 10.669], [5.439, 8.671, 7.85], [10.199, 10.228, 10.385], [3.94, 5.146, 5.328], [1.858, 6.798, 5.737], [2.304, 5.33, 9.853], [4.308, 0.776, 6.026], [5.82, 5.904, 11.222], [1.109, 9.774, 11.092], [6.03, 9.64, 9.0], [7.02, 7.79, 5.943], [6.061, 9.891, 12.242], [4.0, 1.216, 11.939], [7.302, 1.797, 8.412], [9.748, 8.775, 9.754], [4.41, 7.724, 5.582], [0.564, 7.515, 6.414], [7.095, 8.705, 11.65], [9.622, 7.086, 5.786], [4.414, 2.258, 5.278], [3.159, 2.36, 11.124], [9.417, 0.627, 11.527], [1.221, 1.483, 8.899], [6.127, 2.892, 8.453], [3.434, 6.524, 6.064], [5.11, 5.16, 12.44], [3.928, 3.719, 7.4], [5.436, 10.142, 5.669], [4.317, 1.161, 7.618], [8.194, 6.815, 6.537], [3.628, 3.622, 5.812], [8.135, 2.38, 7.128], [10.365, 9.044, 16.772], [0.884, 2.815, 6.396], [3.536, 6.479, 7.674], [10.22, 0.945, 9.271], [1.424, 10.497, 6.475], [8.848, 4.271, 8.641], [2.868, 0.084, 5.738], [5.616, 8.594, 6.233], [9.34, 3.596, 11.084], [0.703, 9.109, 6.156], [8.419, 8.888, 12.524], [2.595, 3.429, 12.203], [4.855, 10.221, 9.965], [10.112, 3.799, 6.307], [4.071, 2.835, 9.878], [3.336, 6.446, 9.297], [1.507, 2.741, 7.912], [4.828, 6.256, 9.98], [7.08, 8.942, 10.036], [4.586, 10.255, 11.578], [2.7, 7.88, 9.834], [4.505, 10.356, 14.427], [2.989, 4.932, 15.093], [10.072, 0.501, 22.193], [8.324, 9.885, 21.906], [10.058, 0.734, 20.078], [6.572, 9.563, 23.718], [8.323, 7.161, 21.714], [8.32, 1.911, 21.707], [10.013, 4.464, 17.492], [8.584, 3.845, 16.049], [2.286, 1.59, 15.178], [4.821, 8.415, 23.295], [4.377, 5.746, 17.654], [10.01, 10.34, 14.471], [1.321, 8.417, 23.299], [1.32, 4.638, 21.908], [5.095, 8.797, 18.821], [4.821, 9.886, 21.903], [8.321, 3.162, 23.292], [8.804, 6.196, 17.636], [8.322, 4.636, 21.906], [10.202, 8.233, 19.732], [8.474, 6.918, 19.59], [3.072, 1.87, 23.662], [3.076, 7.121, 23.671], [4.428, 3.223, 16.555], [6.571, 5.75, 22.197], [2.87, 0.598, 19.982], [1.053, 10.46, 15.79], [0.85, 3.793, 16.223], [4.819, 4.638, 21.907], [6.568, 7.122, 23.666], [6.57, 1.87, 23.66], [2.258, 8.364, 18.804], [9.322, 6.996, 14.558], [4.818, 7.162, 21.711], [3.06, 9.786, 16.388], [4.819, 1.911, 21.706], [10.068, 1.869, 23.665], [1.321, 9.886, 21.906], [3.071, 0.501, 22.191], [1.318, 7.164, 21.716], [0.331, 4.618, 13.255], [8.251, 2.002, 19.518], [8.323, 8.414, 23.297], [4.309, 1.323, 15.86], [3.07, 9.563, 23.719], [1.318, 1.914, 21.709], [4.82, 3.162, 23.292], [10.073, 9.561, 23.722], [10.069, 7.119, 23.675], [1.288, 6.836, 19.579], [10.071, 5.752, 22.2], [1.34, 1.934, 19.501], [1.32, 3.164, 23.294], [6.573, 0.499, 22.191], [3.07, 5.752, 22.199], [9.942, 9.814, 18.593], [10.028, 5.709, 20.06], [2.432, 3.227, 18.609], [6.799, 0.59, 19.928], [6.491, 3.6, 16.585], [2.865, 4.6, 17.2], [3.392, 9.876, 18.511], [6.57, 4.31, 23.72], [6.682, 6.112, 20.005], [6.449, 5.093, 15.189], [7.202, 3.275, 18.421], [3.012, 5.956, 20.12], [10.07, 4.31, 23.722], [6.643, 10.069, 18.145], [3.069, 4.31, 23.722], [1.13, 0.532, 17.891], [8.619, 7.852, 16.334], [7.947, 2.306, 12.805], [10.38, 8.442, 13.484], [10.046, 3.04, 18.917], [7.202, 9.392, 16.138], [1.391, 5.21, 11.634], [1.31, 7.417, 12.107], [4.69, 5.804, 14.382], [4.803, 6.758, 19.407], [3.496, 9.109, 11.961], [7.602, 0.282, 14.243], [8.53, 4.716, 13.968], [4.925, 0.587, 17.587], [8.459, 0.669, 17.964], [1.182, 5.708, 17.882], [6.318, 1.88, 15.506], [8.044, 8.632, 18.552], [1.728, 3.469, 14.337], [1.903, 9.175, 14.369]]}, "structure_after_r2SCAN": {"cell_angstrom": [10.5, 10.5, 29.0], "elements": "O Si O O O O Si O O O Si O O Si O O Si Si Si O O Si O O O Si Si O Si O O O Si O O Si Si O O Si O Si O Si O O O O Si Si O O Si O O Si O O Si O O O O O O O Si O O O Si O O O Hf O O O O O Hf O O Hf O O Hf O O O Hf O O O Hf O O O Hf O Hf O O O O O O O O O O O Hf O O Hf Hf Hf O O Hf O O Hf Hf Hf Hf Hf Hf Hf O O O Hf Hf Hf O O O O O O Hf O O In O In O O In O In In O La La O O O O O In O", "tags": "01001000101100110111010010110011010010011000100000010010000101110110111111221222111211221221211221211122211212222211212222212122211111112111121211111111111111111111", "positions_angstrom": [[7.891, 5.193, 6.416], [8.662, 2.053, 11.296], [6.822, 0.282, 8.146], [1.609, 0.13, 8.097], [1.885, 1.718, 10.336], [0.536, 1.276, 5.975], [8.693, 3.921, 7.081], [8.406, 7.182, 8.118], [4.192, 7.432, 14.475], [0.491, 7.145, 8.01], [8.701, 4.762, 10.14], [7.804, 1.847, 9.95], [2.058, 3.404, 5.467], [9.74, 7.282, 9.056], [9.663, 6.115, 10.222], [6.437, 7.202, 11.846], [4.563, 2.6, 8.355], [3.502, 8.833, 14.456], [2.197, 8.464, 11.116], [7.21, 5.06, 10.652], [5.439, 8.671, 7.85], [10.234, 10.206, 10.361], [3.94, 5.146, 5.328], [1.858, 6.798, 5.737], [2.371, 5.279, 9.828], [4.308, 0.776, 6.026], [5.832, 5.856, 11.152], [1.153, 9.729, 11.03], [6.03, 9.64, 9.0], [7.02, 7.79, 5.943], [6.202, 9.833, 12.175], [4.027, 1.147, 11.927], [7.302, 1.797, 8.412], [9.761, 8.782, 9.709], [4.41, 7.724, 5.582], [0.564, 7.515, 6.414], [7.149, 8.613, 11.549], [9.622, 7.086, 5.786], [4.414, 2.258, 5.278], [3.206, 2.284, 11.113], [9.461, 0.616, 11.498], [1.221, 1.483, 8.899], [6.127, 2.892, 8.453], [3.434, 6.524, 6.064], [5.064, 5.044, 12.278], [3.928, 3.719, 7.4], [5.436, 10.142, 5.669], [4.317, 1.161, 7.618], [8.194, 6.815, 6.537], [3.628, 3.622, 5.812], [8.135, 2.38, 7.128], [10.438, 8.661, 16.284], [0.884, 2.815, 6.396], [3.536, 6.479, 7.674], [10.223, 0.944, 9.255], [1.424, 10.497, 6.475], [8.848, 4.271, 8.641], [2.868, 0.084, 5.738], [5.616, 8.594, 6.233], [9.381, 3.568, 11.042], [0.703, 9.109, 6.156], [8.536, 8.771, 12.316], [2.703, 3.374, 12.186], [4.9, 10.188, 10.024], [10.112, 3.799, 6.307], [4.088, 2.794, 9.87], [3.372, 6.415, 9.275], [1.507, 2.741, 7.912], [4.886, 6.236, 9.89], [7.109, 8.866, 9.945], [4.646, 10.168, 11.684], [2.731, 7.862, 9.723], [4.479, 10.056, 13.954], [3.038, 4.684, 15.128], [10.242, -0.096, 21.742], [8.495, 9.287, 21.455], [10.194, 0.165, 19.662], [6.743, 8.965, 23.267], [8.493, 6.564, 21.263], [8.49, 1.314, 21.256], [10.081, 3.974, 17.25], [8.538, 3.456, 15.898], [2.425, 1.288, 14.828], [4.992, 7.818, 22.844], [5.015, 4.964, 17.38], [10.108, 10.241, 14.184], [1.491, 7.82, 22.848], [1.491, 4.041, 21.458], [5.231, 8.277, 18.375], [4.991, 9.288, 21.452], [8.491, 2.565, 22.842], [8.937, 5.782, 17.221], [8.492, 4.039, 21.455], [10.365, 7.739, 19.26], [8.636, 6.449, 19.163], [3.243, 1.272, 23.211], [3.246, 6.524, 23.22], [4.386, 2.772, 16.326], [6.742, 5.153, 21.746], [2.99, 0.018, 19.559], [1.154, 10.276, 15.446], [0.758, 3.132, 15.978], [4.989, 4.04, 21.456], [6.738, 6.525, 23.215], [6.741, 1.273, 23.209], [2.439, 7.8, 18.252], [9.315, 6.721, 14.176], [4.988, 6.565, 21.26], [3.156, 9.502, 15.99], [4.989, 1.314, 21.255], [10.238, 1.271, 23.214], [1.491, 9.289, 21.455], [3.241, -0.096, 21.74], [1.488, 6.567, 21.265], [0.435, 4.46, 13.187], [8.37, 1.506, 19.133], [8.493, 7.817, 22.846], [4.429, 0.953, 15.525], [3.24, 8.966, 23.268], [1.488, 1.316, 21.258], [4.99, 2.565, 22.841], [10.243, 8.964, 23.271], [10.239, 6.522, 23.224], [1.426, 6.366, 19.129], [10.241, 5.155, 21.749], [1.442, 1.392, 19.14], [1.49, 2.567, 22.844], [6.743, -0.098, 21.74], [3.24, 5.155, 21.748], [10.036, 9.338, 18.134], [10.173, 5.181, 19.577], [2.558, 2.739, 18.381], [6.95, 0.04, 19.537], [6.412, 3.415, 16.482], [3.138, 4.204, 17.194], [3.53, 9.368, 18.065], [6.741, 3.713, 23.269], [6.892, 5.569, 19.592], [6.496, 4.824, 14.975], [7.256, 2.821, 18.205], [3.202, 5.378, 19.496], [10.241, 3.712, 23.271], [6.746, 9.616, 17.74], [3.24, 3.713, 23.271], [1.223, 0.079, 17.518], [8.65, 7.465, 15.972], [7.958, 2.261, 12.716], [10.401, 8.245, 13.302], [10.159, 2.515, 18.644], [7.259, 9.022, 15.752], [1.49, 5.131, 11.615], [1.338, 7.312, 11.926], [4.706, 5.498, 14.255], [5.051, 6.282, 19.042], [3.547, 8.969, 11.875], [7.794, 0.181, 14.097], [8.601, 4.428, 13.865], [5.043, 0.129, 17.237], [8.565, 0.226, 17.538], [1.311, 5.205, 17.477], [6.332, 1.636, 15.249], [8.155, 8.169, 18.154], [1.826, 3.246, 14.225], [1.899, 8.917, 14.04]]}, "run_times": ["melt and quench of 2 cells with the learned potential PET-MAD, 64 runs (164 atoms): 2,007 to 5,425 s each on 4 vCPUs (AMD EPYC, Intel Xeon).", "r²SCAN relaxation, 127 runs (164 atoms): 134 to 1,088 s each on 16 vCPUs (AMD EPYC, Intel Xeon).", "HSE06 single point, 4 runs (164 atoms): 428 to 749 s each on 16 vCPUs (AMD EPYC)."]}